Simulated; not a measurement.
{"formula": "C10H16N2O8Pd", "space_group": "P1", "property": "refractive index and optical absorption", "method": {"name": "r²SCAN+rVV10 by independent particles, moved to HSE06's gap, without excitons, local fields, phonons or spin–orbit coupling", "program": "dft", "known_error": "In our tests on three crystals of molecules or rare-gas atoms the refractive index was 6 to 9% too high, partly because their relaxed cells are denser than the measured ones."}, "notes": ["If this gap lies between the filled and the empty d levels of Pd, excitations within that shell can absorb light far below it.", "The onsets rest on HSE06's gap, which is too narrow in such crystals, and leave out excitons, which lower a real edge and so take back much of that error, or reverse it. In our two tests, that gap lay 0.3 and 0.4 eV above the measured edge of absorption.", "Coordinates of k are in the reciprocal axes of the conventional cell.", "The remaining notes are on the crystal's structure and ground state.", "In a crystal of molecules, the gap in r²SCAN+rVV10 was typically 35 to 45% narrower than by G₀W₀ in our tests."], "caution": "Some of these results are doubtful; see the notes after them.", "structure": {"cell": {"a": 4.812, "b": 5.112, "c": 13.15, "alpha": 92.73, "beta": 100.62, "gamma": 104.94}, "sites": [["N", "1a", 0.0037, 0.0105, 0.0021], ["N", "1a", 0.1488, 0.4151, 0.8167], ["H", "1a", -0.0354, 0.2576, 0.7871], ["H", "1a", 0.0959, 0.8152, 0.1345], ["H", "1a", 0.1813, 0.1771, 0.0286], ["H", "1a", 0.2655, 0.8567, 0.5621], ["H", "1a", 0.2997, 0.3356, 0.8607], ["H", "1a", 0.3075, 0.4067, 0.3458], ["H", "1a", 0.4212, 0.4268, 0.7059], ["H", "1a", 0.5506, 0.1717, 0.4612], ["H", "1a", 0.5843, 0.0716, 0.12], ["H", "1a", 0.6195, 0.7242, 0.2502], ["H", "1a", 0.8379, 0.0829, 0.9636], ["H", "1a", 0.8821, 0.647, 0.6682], ["H", "1a", 0.9488, 0.2504, 0.1748], ["H", "1a", 0.8954, 0.3237, 0.6208], ["H", "1a", 0.9692, 0.9249, 0.3107], ["H", "1a", 0.9146, 0.6909, 0.4923], ["Pd", "1a", 0.0722, 0.7137, 0.9074], ["C", "1a", 0.0238, 0.5358, 0.6401], ["C", "1a", 0.1065, 0.656, 0.5426], ["C", "1a", 0.2393, 0.487, 0.4805], ["C", "1a", 0.278, 0.5414, 0.7305], ["C", "1a", 0.4579, 0.8318, 0.7684], ["C", "1a", 0.6173, 0.0923, 0.3263], ["C", "1a", 0.68, 0.603, 0.044], ["C", "1a", 0.76, 0.934, 0.264], ["C", "1a", 0.794, 0.0475, 0.1606], ["C", "1a", 0.9053, 0.8702, 0.0908], ["O", "1a", 0.2041, 0.5234, 0.3808], ["O", "1a", 0.3737, 0.3292, 0.5192], ["O", "1a", 0.4005, 0.9434, 0.8501], ["O", "1a", 0.458, 0.2285, 0.2858], ["O", "1a", 0.462, 0.5069, 0.0805], ["O", "1a", 0.6429, 0.9561, 0.7217], ["O", "1a", 0.6694, 0.07, 0.4268], ["O", "1a", 0.7362, 0.4856, 0.9635]], "relaxed_in": "r²SCAN+rVV10", "starting_structure": "a measured one from the Crystallography Open Database"}, "values": {"refractive_index_at_long_wavelengths": 1.68, "electronic_permittivity": 2.83, "refractive_index_at_589_nm": 1.7, "refractive_index_at_589_nm_by_polarisation": {"at 47° from a": 1.63, "at 11° from b": 1.66, "at 35° from c": 1.81}, "birefringence_at_long_wavelengths": 0.167, "birefringence_at_589_nm": 0.183, "abbe_number": 47, "onset_of_direct_absorption_at_1_per_μm_eV": 5.18, "onset_above_band_gap_eV": 0.6, "onset_of_direct_absorption_at_10_per_μm_eV": 5.49, "direct_absorption_at_589_nm_per_μm": 0, "efficiency_of_an_ideal_solar_cell_0.5_μm_thick_by_direct_absorption_percent": 0.0}, "ground_state": {"method": "r²SCAN+rVV10", "program": "dft", "energy_above_hull_meV_per_atom": 139, "magnetic_order": "none"}, "notes_on_the_results": {"notes": ["Every transition is moved up by 1.56 eV, which makes the least direct gap 4.60 eV, as in HSE06. The band gap in HSE06 is 4.57 eV, and without phonons nothing is absorbed between the two.", "The transition across r²SCAN+rVV10's least direct gap, at the zone-boundary point k = (0, 0.5, 0), is forbidden or nearly so: its Kane energy 2|p|²/m is under 0.01 eV. The first transition at that point whose mean Kane energy is 1 eV or more lies 2.49 eV higher.", "Direct absorption that is under 1 per μm, but can still matter in a thick piece, begins at the least direct gap of 4.60 eV.", "Some polarisation reaches 1 per μm at 4.82 eV, and at 6.10 eV all of them do, a spread of 1.28 eV. The first polarisation lies at 20° from b and the last at 38° from a, 59° apart. In between, the strongest absorption falls back to 0.08 per μm, at 5.10 eV.", "Up to 12 eV, the mean ε₂, smoothed by 0.1 eV, has 5 peaks, of which the lowest in energy and the most prominent are 0.80 at 5.6 eV, 2.0 at 6.6 eV, 2.2 at 7.0 eV and 3.0 at 8.8 eV.", "Spin–orbit coupling, which is left out, narrows the band gap by 0.05 eV, and may move the onsets by as much."]}, "run_times": {"this_property": ["HSE06 single point with band energies (37 atoms, 24 k-points, bands at 5 k-points): 66 s on 16 vCPUs (Intel Xeon).", "r²SCAN+rVV10 single point with independent-particle optics (37 atoms, 60 k-points, 152 bands, k·p interpolation between the k-points): 23 s on 16 vCPUs (AMD EPYC).", "r²SCAN+rVV10 single point with independent-particle optics (37 atoms, 60 k-points, 1 k-point for the optics, 55 empty bands): 28 s on 16 vCPUs (AMD EPYC).", "Together these used 31 vCPU-minutes."]}}